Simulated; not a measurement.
{"step": "SiHI2* → SiHI* + I*", "face": "CsCl-type RuSi(110)", "about": "Part of a network of reactions for the thermal atomic layer deposition of RuSi on itself. The slab was cut from the crystal at rev-vdW-DF2's lattice (a = 2.931 Å), and is 6.3 Å thick, with its lowest 50% of atoms held and Ru and Si outermost. In rev-vdW-DF2 it had the lowest surface energy of 8 endings of 5 low-index faces that aren't polar, each in its smallest cell, at chemical potentials midway between those of the film's equilibria with its two neighbouring solids. In rev-vdW-DF2's tests of this slab with Cl, CO and an adatom, a finer k-mesh than the energies' moved an energy of adsorption by up to 0.03 eV (1.5%), a wider cell (where the site was the same) by 0.02 eV (1.1%), and more held layers by 0.04 eV (2.2%), where the percentages are of those energies' mean size. The film is taken to be this form of the crystal, though it may grow in another, or be amorphous.", "method": "Plane-wave PAW DFT in our DFT code. rev-vdW-DF2 made the structures and vibrations, from starts that learned potentials proposed, and r²SCAN+rVV10, optB88-vdW and RPBE are single points on those structures. optB88-vdW is close kin to rev-vdW-DF2, so their agreement shows little, and RPBE has no dispersion, so it binds large fragments too weakly. A star marks what is adsorbed. Each fragment is alone in its cell on a clean face, where a film that grows is crowded and rough. Energies are electronic, with no zero-point energy unless they say so. The slab is Ru32Si32, with its lowest 32 atoms held, in a cell of 0.97 nm² by 22.5 Å, with a dipole correction. Its k-mesh is 2×2 shifted for structures and 3×3 for energies, which are extrapolated from a Gaussian smearing of 0.2 eV. Each energy had a search for lower electronic states. rev-vdW-DF2's also tested for a magnet, and the other methods have spin only where it found one. Wavenumbers are with the slab held still, so by the reduced mass the stretch of a bond to one of its atoms is too low, by up to about half where that atom is much the lighter. Reactants and products are each at their lowest found, and apart, from runs that aren't among those timed here. Atoms count as bonded within 1.22 times the sum of their covalent radii plus 0.1 Å, and hollows of different stacking aren't told apart.", "search": "The learned potential PET-MAD began 18 scans and 40 guesses with the bonds half made, and refined the lowest, which it also tried at 24 other places. Another learned potential climbed from 32 copies of the lowest tops. DFT tried 4 of the lowest paths, and a lower one may exist. Moves between sites and conformers are taken to be faster than the step. One calculator jumped between all these structures, which is the likely cause of any warning on its trajectory's energy.", "known_errors": ["Against 15 barriers of small molecules on Ru, Rh, Ir and NiAl, derived from measurements (three are those of functionals that match molecular beams, one of them RPBE), the mean absolute error was 0.41 eV (46% of the mean size) in rev-vdW-DF2, 0.50 (55%) in r²SCAN+rVV10, 0.35 (39%) in optB88-vdW and 0.16 (18%) in RPBE. On average rev-vdW-DF2 put the 7 from the gas 0.56 eV (77%) too low, the 5 splittings on the surface 0.29 eV (31%) too low and the 3 recombinations 0.28 eV (22%) too high. In rev-vdW-DF2, 29 differences between them of over 0.2 eV (0.87 on average) were 58% off, and 86% had the right sign. So rev-vdW-DF2 missed our pass mark (0.2 eV and 25%, with differences under 50% off and 85% right in sign). RPBE met it. Trends between faces are barely tested. No measured case had a halogen, a precursor or a large ligand, or was on Mo or a silicide.", "A random 162 steps were searched again on PET-MAD alone, about three times as hard and from another seed. In rev-vdW-DF2 its top was over 0.1 eV lower (about 14% of a typical barrier) in 24, and that much higher in 11. Only 10 of the lower ones were converged saddles that lead to the products, and those were at most 0.5 eV lower.", "As a test of the program alone, VASP made r²SCAN+rVV10 single points on the same structures for 1099 steps of smaller fragments without spin. Its barriers differed from our DFT code's by a mean 0.004 eV (0.6% of their mean size), and by at most 0.03."], "outcome": "The top is a saddle that was converged on DFT's forces, with a negative curvature along its mode. DFT relaxations from its two sides gave the structures before and after it. Those could stop at 0.05 eV/Å, so either may be a shelf and no true minimum.", "top_above_the_reactants_eV": {"rev-vdW-DF2": 0.35, "r²SCAN+rVV10": 0.38, "optB88-vdW": 0.36, "RPBE": 0.4, "range": "0.05 eV, 13% of their mean size (0.03 eV without RPBE)"}, "reaction_energy_eV": {"rev-vdW-DF2": 0.07, "r²SCAN+rVV10": 0.08, "optB88-vdW": 0.09, "RPBE": -0.08, "range": "0.17 eV, of values near zero (0.02 eV without RPBE)", "signs": "differ, but only by RPBE's"}, "rates": {"about": "By transition-state theory, at kT/h over the highest in free energy of the top and the two sides, with no tunnelling, diffusion or count of equivalent paths. Where two fragments meet, a constant is per site, and is to be multiplied by both coverages. The adsorbate's atoms vibrate harmonically on a rigid slab, with imaginary modes and those under 50 cm⁻¹ raised to that, which understates the entropy of what is loosely bound.", "°C": [200, 300, 400], "forward": {"rev-vdW-DF2_zero_point_change_to_the_top_eV": -0.02, "rev-vdW-DF2_prefactor_over_the_top_at_300_°C_per_s": "4.9e+12", "log10_rate_constant_per_s": {"rev-vdW-DF2": [9.2, 9.8, 10.3], "r²SCAN+rVV10": [8.8, 9.5, 10.0], "optB88-vdW": [9.1, 9.7, 10.2], "RPBE": [8.6, 9.3, 9.9], "range": [0.6, 0.5, 0.4], "range_without_RPBE": [0.4, 0.3, 0.3]}}, "backward": {"rev-vdW-DF2_zero_point_change_to_the_top_eV": -0.02, "rev-vdW-DF2_prefactor_over_the_top_at_300_°C_per_s": "2.6e+12", "log10_rate_constant_per_s": {"rev-vdW-DF2": [9.6, 10.1, 10.5], "r²SCAN+rVV10": [9.4, 9.9, 10.3], "optB88-vdW": [9.7, 10.2, 10.5], "RPBE": [7.4, 8.3, 8.9], "range": [2.3, 1.9, 1.6], "range_without_RPBE": [0.3, 0.3, 0.2]}}}, "in_rev-vdW-DF2": {"apart": {"SiHI2*": "I to 1 Ru (×2); Si to 1 Ru", "I*": "I to 2 Ru", "SiHI*": "Si to 2 Ru and 1 Si"}, "along_the_path": {"before": {"eV_against_the_top_on_the_structures_mesh": -0.35, "parting_Si2–I4_Å": 2.71, "bonded": "I to 1 Ru (×2); Si to 1 Ru"}, "top": {"eV_against_the_top_on_the_structures_mesh": 0.0, "parting_Si2–I4_Å": 3.58, "bonded": "I to 1 Ru; Si to 1 Ru; I to 2 Ru and 1 Si"}, "after": {"eV_against_the_top_on_the_structures_mesh": -0.03, "parting_Si2–I4_Å": 4.26, "bonded": "I to 1 Ru; Si to 1 Ru; I to 2 Ru"}}, "at_the_top": {"bonds_to_the_slab_Å": {"I1–Ru(s)": [2.86], "Si2–Ru(s)": [2.24], "I4–Ru(s)": [2.78, 3.2], "I4–Si(s)": [3.1]}, "own_bonds_Å": {"I1–Si2": 2.57, "Si2–H3": 1.5}, "bader_charge_e": 0.06, "bader_charges_e": {"I1": -0.34, "Si2": 1.31, "H3": -0.61, "I4": -0.29}, "work_function_eV": {"clean": 5.14, "with_it": 4.66}, "d_band_centre_of_the_bonded_atoms_when_clean_eV": -1.33, "largest_move_of_a_slab_atom_Å": 0.15, "wavenumbers_cm-1": "37i 35 44 56 81 104 107 247 352 384 643 2088", "structure_Å": "I1 0.00 0.00 2.81; Si2 1.33 2.11 2.19; H3 1.78 2.62 3.53; I4 -0.72 5.03 2.46; Ru(s) -0.01 -0.32 -0.04; Ru(s) 1.66 2.09 -0.03; Si(s) 0.90 4.47 -0.13; Ru(s) -0.01 6.83 -0.10; Ru(s) -1.69 4.52 -0.09"}}, "run_times": ["a search for a fragment's poses with the learned potential PET-MAD (68 atoms): 401 s on 16 vCPUs (AMD EPYC).", "a search for a step's saddles with the learned potential PET-MAD (68 atoms): 737 s on 16 vCPUs (AMD EPYC).", "rev-vdW-DF2 search for a saddle and its ends in our DFT code, with the learned potential PET-MAD choosing the steps, 2 runs (68 atoms): 260 to 462 s each on 16 vCPUs (AMD EPYC).", "rev-vdW-DF2 relaxation of a slab in our DFT code (64 atoms): 22 s on 16 vCPUs (AMD EPYC).", "rev-vdW-DF2 single point on a slab in our DFT code, with a search for lower electronic states, 3 runs (64 to 68 atoms): 13 to 206 s each on 16 vCPUs (AMD EPYC).", "r²SCAN+rVV10 single point on a slab in our DFT code, with a search for lower electronic states, 2 runs (64 to 68 atoms): 57 to 105 s each on 16 vCPUs (AMD EPYC).", "optB88-vdW single point on a slab in our DFT code, with a search for lower electronic states, 2 runs (64 to 68 atoms): 25 to 41 s each on 16 vCPUs (AMD EPYC).", "RPBE single point on a slab in our DFT code, with a search for lower electronic states, 2 runs (64 to 68 atoms): 15 to 36 s each on 16 vCPUs (AMD EPYC).", "searches for saddles and their ends with a learned potential, and not DFT (68 atoms): 16 s on one shared H100.", "rev-vdW-DF2 force constants of an adsorbate by finite differences in our DFT code (68 atoms): 215 s on 16 vCPUs (AMD EPYC)."]}